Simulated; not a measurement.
{"formula": "PdPt3B2", "space_group": "Pm", "property": "optical response and colour of a metal", "method": {"name": "r²SCAN", "program": "dft", "known_error": "In our tests on 21 metals, its reflectance near 633 nm missed the measured one by 4 percentage points in the median, but by 19 to 28 in copper, TiN and AuAl₂, and in an earlier test by 38 in VN."}, "notes": ["The spectrum is that of independent particles, without local fields or spin–orbit coupling. The free electrons' damping isn't calculated, but taken as 0.1 eV. The transitions between bands are smeared by 0.1 eV, and their lifetimes, which would smooth peaks and dips, are left out.", "A reflectance is a flat surface's at normal incidence, and the colour is that of its mirror reflection in daylight. They and ε are means over polarisations. The film is free-standing and has that mean ε, and the sunlight is AM1.5G. The sphere is far smaller than the wavelength, and a value for a range is a mean over photon energy.", "The lowest plasmon is taken as the first energy at which ε₁ rises through zero with an ε₂ under 2, or under 5 if that zero is sharp. The strongest peak of energy loss can lie far higher. Over 8 eV ε₁ often grazes zero, so the plasmon can be many eV wide, and another zero could have counted. Its energy hasn't been tested against measurement."], "values": {"unscreened_plasma_energy_of_free_electrons_eV": 5.6, "least_unscreened_plasma_energy_over_polarisations_eV": 4.59, "polarisation_of_plasmon_and_onset": "in the direction in which the crystal conducts best", "lowest_plasmon_eV": 21.92, "interband_onset_eV": null, "reflectance_percent": {"450 nm": 46, "550 nm": 47, "633 nm": 48, "650 nm": 48}, "permittivity_at_633_nm": {"ε1": 6.7, "ε2": 18}, "interband_ε2": {"0.5 eV": 16, "0.75 eV": 16, "1 eV": 12, "1.25 eV": 10, "1.5 eV": 12, "2 eV": 18, "3 eV": 12, "5 eV": 12}, "colour_CIELAB": {"L*": 75, "a*": -1, "b*": 2, "C*": 2}, "sunlight_absorbed_by_an_opaque_piece_percent": 47, "daylight_through_a_10_nm_film_percent": 26, "width_of_hyperbolic_range_eV": 0.0, "absorption_of_a_small_sphere_in_water_um2_per_um3": {"400 to 700 nm": 14, "700 to 1350 nm": 7.3}, "mean_interband_ε2_from_800_to_2500_nm": 13}, "structure": {"cell": {"a": 4.36, "b": 3.249, "c": 5.515, "beta": 91.01}, "sites": [["Pd", "1a", 0, 0, 0], ["Pt", "1a", 0.4915, 0, 0.675], ["Pt", "1b", 0.4995, 0.5, 0.174], ["Pt", "1b", 0.9928, 0.5, 0.5009], ["B", "1a", 0.7412, 0, 0.3405], ["B", "1b", 0.2626, 0.5, 0.8346]], "relaxed_in": "r²SCAN", "starting_structure": "a calculated one from the Open Quantum Materials Database"}, "ground_state": {"method": "r²SCAN", "program": "dft", "energy_above_hull_meV_per_atom": 0, "magnetic_order": "none"}, "notes_on_the_results": {"notes": ["The free electrons' plasma energy is 5.60 eV (6.5 perpendicular to the ab plane, 5.6 along a and 4.6 along b). The plasmon is given for light polarised in the direction in which the crystal conducts best. That polarisation's ε₁ first rises through zero at 1.89 eV, but with an ε₂ of 12 that is too damped to count as a plasmon. The lowest zero that is sharp, or has little loss, is the plasmon at 21.92 eV.", "Up to 8 eV, the mean ε₂ of the transitions between bands has a local peak of 18 at 2.0 eV. For light polarised in the direction in which the crystal conducts best, the ε₂ of the transitions between bands is already over 1 at 0.3 eV, the lowest energy that is looked at, so no onset is given. A clear window, in which it stays under 1 just above the plasmon, is looked for only where the plasmon lies under 5 eV.", "At 633 nm, depending on the polarisation, the reflectance runs from 45 to 52%, a contrast of 7 points.", "Between 0.5 and 5 eV, a small sphere of it in water absorbs with its most prominent peak at 1.10 eV, where its cross-section for each volume is 10 μm² per μm³ and ε is −2.8 + 6.9i for the polarisation that absorbs most. By 5 eV that cross-section has risen further, to 40. The sphere's plasmon needs ε₁ near −3.5 and a small ε₂.", "From 5.08 eV to 6.13 eV, ε₁ is negative for one polarisation and positive for another, and that is the widest of several such stretches. But to count as hyperbolic it has to be larger in size than ε₂ in both, and no such range is 0.05 eV wide. Within that stretch it comes nearest at 5.80 eV, where ε is −3.1 + 9.1i along b and 1.2 + 8.1i perpendicular to the bc plane."]}, "run_times": {"this_property": ["r²SCAN single point with independent-particle optics (6 atoms, 720 k-points, 46 empty bands, k·p interpolation between the k-points): 77 min on 4 vCPUs (AMD EPYC)."]}}